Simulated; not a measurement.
{"formula": "C6H14N8O2", "space_group": "C2/c", "property": "refractive index and optical absorption", "method": {"name": "r²SCAN+rVV10 by independent particles, moved to HSE06's gap, without excitons, local fields, phonons or spin–orbit coupling", "program": "dft", "known_error": "In our tests on three crystals of molecules or rare-gas atoms the refractive index was 6 to 9% too high, partly because their relaxed cells are denser than the measured ones."}, "notes": ["Local fields, which are strong in a molecule or a molecular ion, would lower the index most along its bonds, and can halve the birefringence, though they hardly changed a carbonate's.", "The onsets rest on HSE06's gap, which is too narrow in such crystals, and leave out excitons, which lower a real edge and so take back much of that error, or reverse it. In our two tests, that gap lay 0.3 and 0.4 eV above the measured edge of absorption.", "Coordinates of k are in the reciprocal axes of the conventional cell.", "The remaining notes are on the crystal's structure and ground state.", "In a crystal of molecules, the gap in r²SCAN+rVV10 was typically 35 to 45% narrower than by G₀W₀ in our tests."], "structure": {"cell": {"a": 6.575, "b": 11.485, "c": 13.957, "beta": 101.18}, "sites": [["C", "8f", 0.2128, 0.1604, 0.3806], ["C", "8f", 0.2226, 0.0352, 0.3575], ["C", "8f", 0.2526, 0.3152, 0.5101], ["H", "8f", 0.0616, 0.1948, 0.3446], ["H", "8f", 0.1063, 0.355, 0.4742], ["H", "8f", 0.1247, 0.1438, 0.5211], ["H", "8f", 0.1726, 0.2936, 0.6523], ["H", "8f", 0.2109, 0.3089, 0.8859], ["H", "8f", 0.235, 0.4641, 0.7934], ["H", "8f", 0.2546, 0.0807, 0.0453], ["O", "8f", 0.1999, 0.3941, 0.8864], ["N", "8f", 0.2082, 0.0543, 0.9157], ["N", "8f", 0.2249, 0.1509, 0.8627], ["N", "8f", 0.2469, 0.0081, 0.7712], ["N", "8f", 0.2482, 0.1242, 0.7757]], "relaxed_in": "r²SCAN+rVV10", "starting_structure": "a measured one from the Crystallography Open Database"}, "values": {"refractive_index_at_long_wavelengths": 1.63, "electronic_permittivity": 2.64, "refractive_index_at_589_nm": 1.64, "refractive_index_at_589_nm_by_polarisation": {"nearly perpendicular to the bc plane": 1.49, "at 6° from c": 1.71, "along b": 1.72}, "birefringence_at_long_wavelengths": 0.218, "birefringence_at_589_nm": 0.229, "abbe_number": 52, "onset_of_direct_absorption_at_1_per_μm_eV": 6.6, "onset_above_band_gap_eV": 0.09, "onset_of_direct_absorption_at_10_per_μm_eV": 6.69, "direct_absorption_at_589_nm_per_μm": 0, "efficiency_of_an_ideal_solar_cell_0.5_μm_thick_by_direct_absorption_percent": 0.0}, "ground_state": {"method": "r²SCAN+rVV10", "program": "dft", "energy_above_hull_meV_per_atom": 208, "magnetic_order": "none"}, "notes_on_the_results": {"notes": ["Every transition is moved up by 1.15 eV, which makes the least direct gap 6.58 eV, as in HSE06. The band gap in HSE06 is 6.51 eV, and without phonons nothing is absorbed between the two.", "The transition across r²SCAN+rVV10's least direct gap, at a point near k = (0.47, 0, −0.33), is weak: its Kane energy 2|p|²/m is 0.02 eV, as a mean over polarisations. The first transition at that point whose mean Kane energy is 1 eV or more lies 0.47 eV higher.", "Some polarisation reaches 1 per μm at 6.59 eV, and at 6.83 eV all of them do, a spread of 0.24 eV. The first polarisation lies at 12° from c and the last at 21° from a, 89° apart.", "Up to 14 eV, the mean ε₂, smoothed by 0.1 eV, has peaks of 2.4 at 7.0 eV, 3.3 at 8.1 eV and 1.8 at 9.3 eV.", "The remaining notes are on the crystal's structure and ground state.", "Its volume ends 8% smaller than in the measured structure from which it began. The calculation leaves out thermal and zero-point expansion."]}, "run_times": {"this_property": ["HSE06 single point with band energies (60 atoms, 12 k-points, bands at 7 k-points): 25 s on 16 vCPUs (AMD EPYC).", "r²SCAN+rVV10 single point with independent-particle optics (60 atoms, 40 k-points, 20-point k-mesh for the optics, 224 bands, k·p interpolation between the k-points): 27 s on 16 vCPUs (AMD EPYC).", "r²SCAN+rVV10 single point with independent-particle optics (60 atoms, 40 k-points, 1 k-point for the optics, 93 empty bands): 23 s on 16 vCPUs (AMD EPYC).", "Together these used 20 vCPU-minutes."]}}